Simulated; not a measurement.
{"formula": "MgCd4S5", "space_group": "I-4", "property": "point defect", "of": {"defect": "Li on Cd's site"}, "method": {"name": "HSE06 supercell at one k-point, with the atoms held where r²SCAN+rVV10 left them after a search in PBEsol, and corrected for its size", "program": "VASP 6.6.1, with our DFT code for the band gap and the permittivities, and pydefect 0.10.1 for the correction", "known_error": "Only two deep acceptors' levels were checked, which were 0.06 and 0.13 eV deeper than measured; it binds localised holes less deeply than our study in r²SCAN, by up to 2 eV in the widest gaps."}, "notes": ["Charges from +1 to −1 were calculated, in a supercell of 50 atoms whose images lie 10.9 Å apart. There, at one mean-value k-point, away from Γ, VASP relaxed nine defect structures with PBEsol, and then, with r²SCAN+rVV10, the best at each charge that the defect held. A relaxation stops, often at its first step in the second functional, once it is predicted to gain under 4 meV more in the first or 8 meV in the second, and that gain is counted. One that runs out of steps may have up to 50 meV left. The size correction (after Kumagai and Oba) uses a static permittivity of 8.2.", "This Li has no valence electron left to give once the defect's charge is −1, so at +1 the further holes are on the host's atoms. Only the nearest neighbours are listed, so longer bonds may be left out.", "The remaining notes are on the crystal's structure and ground state.", "The gap in r²SCAN+rVV10 is typically 20 to 30% too narrow, by our tests."], "caution": "Some of these results are doubtful; see the notes after them.", "structure": {"cell": {"a": 9.181, "c": 5.81}, "sites": [["Mg", "2a", 0, 0, 0], ["Cd", "8g", 0.1005, 0.2981, 0.5008], ["S", "2c", 0, 0.5, 0.25], ["S", "8g", 0.0966, 0.8053, 0.7585]], "relaxed_in": "r²SCAN+rVV10", "starting_structure": "a calculated one, made by putting other elements into a structure from the Materials Project or the Crystallography Open Database and relaxing it with the learned potential PET-OMat"}, "values": {"host_band_gap_eV": 2.58, "stable_charges": [1, -1], "transition_levels": [{"charges": "+1/-1", "above_valence_band_eV": 0.61, "below_conduction_band_eV": 1.97}]}, "ground_state": {"method": "r²SCAN+rVV10", "program": "our DFT code", "energy_above_hull_meV_per_atom": 14, "magnetic_order": "none"}, "notes_on_the_results": {"notes": ["VASP then ran HSE06 on three of the defect's structures and on the perfect cell, with the atoms held. Those are the states that were stable in r²SCAN or might become so, and the hybrid hasn't tested any other charge. The valence-band top is the perfect cell's highest level, moved by r²SCAN's step from its k-point to the true top, and the gap of 2.6 eV is HSE06's by our DFT code.", "As the Fermi level rises through the gap, the defect's charge goes from +1 to −1. (+1/−1) lies 0.61 eV above the valence-band top and 1.97 eV below the conduction-band bottom. It takes more than one electron at once (negative U), and there the charge 0 lies 0.44 eV higher.", "Counting from the valence-band top, the study from r²SCAN+rVV10's energies, in the same gap, has (+1/0) at 0.40 eV; (0/−1) at 0.49 eV. That study's energy at a charge of 0 isn't plain r²SCAN's, whose self-interaction tends to spread a carrier. The trapped hole's energy is taken from its orbital, as calculated in the same structure without that carrier.", "At a charge of −1, it has 4 S at 2.45 Å, where Cd had 4 S at 2.53 Å. At a charge of +1, it has 4 S at 2.32 to 2.44 Å, where Cd had 4 S at 2.53 Å, and lies 0.4 Å off the site, and 2 S atoms have moved 1.0 to 1.1 Å off their sites, and two S have formed a bond of 2.11 Å.", "With self-interaction taken out, the study in r²SCAN traps a hole 0.49 eV from the valence-band top, at a charge of 0. Methods can differ by half an eV or more on such a carrier, even on one structure.", "HSE06 often makes so wide a gap too narrow, by a few tenths of an eV or, in the widest, by over 2 eV, so levels may lie further from one edge or both than is given, and one just inside the true gap may be missed."]}, "run_times": {"this_property": ["Our DFT code, r²SCAN single point, 2 runs (10 atoms): 8 s (45 k-points) and 16 s (160 k-points) on 4 vCPUs (AMD EPYC).", "Our DFT code, r²SCAN single point with band energies, 2 runs (10 atoms, 45 k-points): 8 s (bands at 3 k-points) and 15 s (bands at 42 k-points) on 4 vCPUs (AMD EPYC).", "Our DFT code, HSE06 single point (10 atoms, 45 k-points): 36 s on 16 vCPUs (AMD EPYC).", "Our DFT code, r²SCAN single point with band energies (10 atoms, 5×5×5 k-mesh, bands at 4 k-points): 12 s on 4 vCPUs (AMD EPYC).", "Our DFT code, r²SCAN DFPT Γ-point phonons, permittivity and Born charges with their ground state (10 atoms, 81 k-points, further k-points of its own for the field's response): 50 s on 16 vCPUs (AMD EPYC).", "pydefect, finite-size charge corrections, 15 runs: 2 to 3 s each on 4 vCPUs, summing to 34 s.", "Its runs, timed or not, include those on the perfect crystal, and the semilocal search for the defect's structures."]}}